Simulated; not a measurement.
{"formula": "TiV7", "space_group": "R-3m", "property": "magnetocrystalline anisotropy and orbital moments", "method": {"name": "r²SCAN with spin–orbit coupling, in the projected form, by second variation, summed by tetrahedra, without the spins' canting", "program": "dft", "known_error": "On 20 ferromagnetic metals in our tests, given their measured structures and orders, it had the measured easy direction for 16 and the anisotropy constant within a factor of two for 10, but another order can reverse its sign. r²SCAN has no unique form for spins that can tilt. On 60 random magnets with small cells, in the DFT code but with smearing, older PAW data and coarser k-meshes, the spin–orbit part in its multicollinear form, which we trust less, differed from the projected form's by a median of 21%, and had the other sign for 6."}, "notes": ["These values belong to the calculated collinear order, which may well not be the real one, and another order would have others.", "In the calculated order, spins are opposed in all of the V1–V1 pairs at 2.55 Å and in none of the V1–V2 pairs at 2.56 Å. An element's sites are numbered as they come in the structure. The real crystal's pattern can be another.", "The anisotropy is for 0 K, and includes the dipolar energy. We haven't tested the orbital moments against measurements.", "The remaining notes are on the crystal's structure and ground state.", "r²SCAN can give a metal moments that are too large, or that the real one lacks, and can choose the wrong order."], "caution": "The crystal's structure or ground state is in some doubt; see the notes after the results.", "structure": {"cell": {"a": 8.591, "c": 10.581}, "sites": [["Ti", "6c", 0, 0, 0.1286], ["V", "6c", 0, 0, 0.3793], ["V", "18h", 0.1634, 0.8366, 0.4565], ["V", "18h", 0.1638, 0.8362, 0.7071]], "relaxed_in": "r²SCAN", "starting_structure": "a calculated one from the Alexandria database"}, "values": {"anisotropy_constant_MJ_per_m3": -0.018, "anisotropy_energy_meV_per_magnetic_atom": -0.0018, "easy_plane_at_right_angles_to": "c", "direction_is_clear_of_the_k_point_error": false, "orbital_moments_μB": {"spins along c": {"Ti": -0.009, "V1": -0.011, "V2": -0.012, "V3": -0.014}, "spins along a": {"Ti": -0.01, "V1": -0.01, "V2": -0.012, "V3": -0.015}}}, "ground_state": {"method": "r²SCAN", "program": "dft", "energy_above_hull_meV_per_atom": null, "magnetic_order": "antiferromagnetic", "kind_of_order_is_decided_in_this_method": false}, "notes_on_the_results": {"notes": ["Spin–orbit coupling is added to the collinear state by second variation. In r²SCAN the spin moments within atomic spheres are Ti ±0.52, V1 ±0.86, V2 ±0.84, V3 ±1.09 μB. The magnetic atoms are taken to be those of V1, V2 and V3.", "The spins come out lying in the plane at right angles to c. Along c they cost 0.0018 meV per magnetic atom more, so K = −0.0179 MJ/m³, to within about 0.0118 from the k-points and how they are summed. K is too near its error, so which direction is easier isn't settled.", "In meV per magnetic atom, the energy along a less that along c is made of −0.0013 from spin–orbit coupling in second variation with smearing, −0.0001 from removing the smearing and −0.0004 from the dipolar fields between the atoms (without a sample's shape). Half the change in each element's spin–orbit energy is Ti +0.0008, V −0.0021. That splits what two elements cause together equally between them, and would add up to the first part if second order were exact.", "Orbital moments are means over a site's atoms, projected on orthogonalised (Löwdin) atomic orbitals, in second variation, and positive where parallel to the atom's spin.", "The dipolar part is summed over the spin density of the run without spin–orbit coupling. It leaves out each atom's field on itself, taking an atom to be all the points that lie nearest to it. With touching spheres as the atoms, it would be −0.0003 meV per magnetic atom, in place of −0.0004.", "In its projected form, r²SCAN sees the spin density only along the direction that is being tested, so a tilt of the spins away from that direction has no exchange field. Symmetry lets the spins cant when they lie along some of these directions. The projected form leaves out the energy of that canting, which can exceed the whole anisotropy, and reverse its sign.", "The finest k-mesh has 1,728 points. The directions' energies are summed on it by tetrahedra, which have no smearing but converge more slowly with the k-mesh. The density, the spin and orbital moments and the elements' shares have a Gaussian smearing of 0.1 eV. The PAW data and the cutoff, of 429 eV, are the defaults of the DFT code.", "The remaining notes are on the crystal's structure and ground state.", "The magnetic order is undecided, since the lowest states are too close to rank with confidence.", "The energy above the hull isn't given."]}, "run_times": {"this_property": ["r²SCAN single point (16 atoms, 6×6×6 k-mesh, spin-polarised): 63 s on 8 vCPUs (Intel Xeon).", "NumPy and SciPy, dipolar sum over the spin density: 9 s on 8 vCPUs (Intel Xeon).", "r²SCAN single point with force-theorem magnetic anisotropy, continued from the converged state (16 atoms, 6×6×6 k-mesh, 12×12×12 k-mesh for the non-self-consistent bands, spin-polarised): 9.3 min on 8 vCPUs (Intel Xeon).", "Together these used 84 vCPU-minutes."]}}